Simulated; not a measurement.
{"step": "CH3OH* → CH2OH* + H*", "covered_by": "C6H6*, 3 in the cell, or 1.7 a nm²", "abbreviations": {"C6H6": "benzene, C6H6"}, "face": "Mo(110)", "about": "Part of a network of reactions for the thermal atomic layer deposition of Mo on itself. The slab was cut from the crystal at rev-vdW-DF2's lattice (a = 3.149 Å), and is 6.7 Å thick, with its lowest 50% of atoms held. In rev-vdW-DF2's tests of this slab with Cl, CO and an adatom, a finer k-mesh than the energies' moved an energy of adsorption by up to 0.03 eV (1.5%), a wider cell (where the site was the same) by 0.02 eV (0.8%), and more held layers by 0.02 eV (0.9%), where the percentages are of those energies' mean size. ", "method": "Plane-wave PAW DFT in our DFT code. rev-vdW-DF2 made the structures and vibrations, from starts that learned potentials proposed, and r²SCAN+rVV10, optB88-vdW and RPBE are single points on those structures. optB88-vdW is close kin to rev-vdW-DF2, so their agreement shows little. RPBE has no dispersion, so it binds large fragments too weakly, to the slab and to each other. A star marks what is adsorbed. Energies are electronic, with no zero-point energy unless they say so. PET-MAD ran with D3 dispersion. The slab is Mo100, with its lowest 50 atoms held, in a cell of 1.75 nm² by 25 Å, with a dipole correction. Its k-mesh is 2×2 shifted for structures and 3×3 for energies, which are extrapolated from a Gaussian smearing of 0.2 eV. Each energy had a search for lower electronic states. rev-vdW-DF2's also tested for a magnet, and the other methods have spin only where it found one. In a bond or a structure the slab's atoms are marked (s) and the layer's (l), and z is from the slab's highest atom under the layer alone. Atoms count as bonded within 1.22 times the sum of their covalent radii plus 0.1 Å, and hollows of different stacking aren't told apart. Wavenumbers are with the slab held still, so by the reduced mass the stretch of a bond to one of its atoms is too low, by up to about half where that atom is much the lighter. The layer is held still too, so the stretch of a heavy atom's bond to one of its light atoms can be several times too low. The layer's copies are spectators, and whatever the equation names is added to them. Every structure has that same count, which stay whole on the slab but are arranged anew, and its energy is taken against the layer alone, as its own search arranged it, which needn't be the lowest way. What is added can squeeze the spectators into the rest of a small cell, which can cost more than on a wide face at this coverage. Only a metal atom that is added, bare or in a complex, may bond to spectators, and not if one of its ligands is their like. Any other bond to one counts as another species, and so as another step. Whether such a layer would form, or last at a process's temperature, isn't tested here. Each reactant and product is at its lowest found, in a cell of its own with the whole layer.", "the_layer_alone_in_rev-vdW-DF2": {"copies_by_their_bonds": {"C to 1 Mo (×3); C to 2 Mo (×2); C to 3 Mo": 3}}, "search": "The learned potential PET-MAD began 18 scans and 40 guesses with the bonds half made, tried tops in 112 further arrangements of the spectators, and refined the lowest. DFT tried 3 of its lowest paths, and a lower one may exist. Moves between sites, of the spectators too, are taken to be faster than the step.", "known_errors": ["Against 15 barriers of small molecules on Ru, Rh, Ir and NiAl, derived from measurements (three are those of functionals that match molecular beams, one of them RPBE), the mean absolute error was 0.41 eV (46% of the mean size) in rev-vdW-DF2, 0.50 (55%) in r²SCAN+rVV10, 0.35 (39%) in optB88-vdW and 0.16 (18%) in RPBE. On average rev-vdW-DF2 put the 7 from the gas 0.56 eV (77%) too low, the 5 splittings on the surface 0.29 eV (31%) too low and the 3 recombinations 0.28 eV (22%) too high. In rev-vdW-DF2, 29 differences between them of over 0.2 eV (0.87 on average) were 58% off, and 86% had the right sign. So rev-vdW-DF2 missed our pass mark (0.2 eV and 25%, with differences under 50% off and 85% right in sign). RPBE met it. Trends between faces are barely tested. No measured case had a halogen, a precursor or a large ligand, or was on Mo or a silicide.", "That check is of clean faces. Among spectators only two values were checked, water's binding among O on Ru and CO's barrier to burning among O on Rh (with 0.44 of a layer, against the measured 0.5), and the mean absolute error was 0.18 eV (20% of the mean size) in rev-vdW-DF2, 0.33 (37%) in r²SCAN+rVV10, 0.18 (21%) in optB88-vdW and 0.27 (30%) in RPBE. These are too few for a pass.", "A lower arrangement may exist. A fragment that is no step's reactant has seldom had such a start.", "Of 161 random states and tops on covered faces, a search twice as long from another seed found one lower by over 0.1 eV for 29 (18%), by 1.12 eV at most, and only a higher one for 25. It found one for 1 of the 2 that had none.", "In 14 random cases with no spin in the narrower cells, VASP's r²SCAN+rVV10 gave the saddles' heights over their two ends within 0.008 eV of this program's on average (1.0% of their mean size), and 0.04 eV at worst."], "outcome": "The top is a saddle that was converged on DFT's forces, with a negative curvature along its mode. DFT relaxations from its two sides gave the structures before and after it. Those could stop at 0.05 eV/Å, so either may be a shelf and no true minimum.", "top_above_the_reactants_eV": {"covered": {"rev-vdW-DF2": 0.66, "r²SCAN+rVV10": 0.67, "optB88-vdW": 0.75, "RPBE": 0.88, "range": "0.22 eV, 30% of their mean size (0.09 eV without RPBE)"}, "clean": {"rev-vdW-DF2": 0.69, "r²SCAN+rVV10": 0.72, "optB88-vdW": 0.78, "RPBE": 0.91}}, "top_above_the_free_molecule_eV": {"covered": {"rev-vdW-DF2": -0.09, "r²SCAN+rVV10": -0.18, "optB88-vdW": -0.05, "RPBE": 0.9, "range": "1.08 eV, 354% of their mean size (0.13 eV without RPBE)", "signs": "differ, but only by RPBE's"}, "clean": {"rev-vdW-DF2": -0.15, "r²SCAN+rVV10": -0.25, "optB88-vdW": -0.09, "RPBE": 0.63}}, "top_above_the_products_eV": {"covered": {"rev-vdW-DF2": 1.25, "r²SCAN+rVV10": 1.37, "optB88-vdW": 1.25, "RPBE": 1.14, "range": "0.23 eV, 18% of their mean size (0.12 eV without RPBE)"}, "clean": {"rev-vdW-DF2": 1.25, "r²SCAN+rVV10": 1.38, "optB88-vdW": 1.25, "RPBE": 1.17}}, "reaction_energy_eV": {"covered": {"rev-vdW-DF2": -0.6, "r²SCAN+rVV10": -0.7, "optB88-vdW": -0.51, "RPBE": -0.26, "range": "0.44 eV, 85% of their mean size (0.19 eV without RPBE)", "signs": "agree"}, "clean": {"rev-vdW-DF2": -0.56, "r²SCAN+rVV10": -0.66, "optB88-vdW": -0.47, "RPBE": -0.26}}, "rise_of_the_top_from_the_clean_face_eV": {"rev-vdW-DF2": 0.05, "r²SCAN+rVV10": 0.07, "optB88-vdW": 0.04, "RPBE": 0.27, "range": "0.23 eV, 214% of their mean size (0.03 eV without RPBE)", "signs": "agree"}, "rates": {"about": "By transition-state theory, at kT/h over the highest in free energy of the top and the two sides, with no tunnelling, diffusion or count of equivalent paths. Where two fragments meet, a constant is per site, and is to be multiplied by both coverages. The adsorbate's atoms vibrate harmonically on a rigid slab, with imaginary modes and those under 50 cm⁻¹ raised to that, which understates the entropy of what is loosely bound. They leave out the layer's own vibrations and the entropy of its arrangements.", "°C": [200, 300, 400], "forward": {"rev-vdW-DF2_zero_point_change_to_the_top_eV": -0.17, "rev-vdW-DF2_prefactor_over_the_top_at_300_°C_per_s": "8.2e+11", "log10_rate_constant_per_s": {"rev-vdW-DF2": [6.7, 7.7, 8.3], "r²SCAN+rVV10": [6.5, 7.5, 8.2], "optB88-vdW": [5.7, 6.8, 7.6], "RPBE": [4.3, 5.7, 6.6], "range": [2.4, 2.0, 1.7], "range_without_RPBE": [1.0, 0.9, 0.7]}}, "backward": {"rev-vdW-DF2_zero_point_change_to_the_top_eV": 0.01, "rev-vdW-DF2_prefactor_over_the_top_at_300_°C_per_s": "1.1e+13", "log10_rate_constant_per_s": {"rev-vdW-DF2": [-0.5, 1.9, 3.6], "r²SCAN+rVV10": [-1.8, 0.9, 2.7], "optB88-vdW": [-0.5, 1.9, 3.6], "RPBE": [0.7, 2.9, 4.5], "range": [2.5, 2.0, 1.8], "range_without_RPBE": [1.3, 1.0, 0.9]}}, "from_the_gas": {"about": "Of an ideal gas that is trapped at every collision, and then either leaves or takes this step, on 15 sites a nm². It assumes a free way to where the path begins, which may be a ready hole in the layer, so the real chance may be orders of magnitude lower.", "collisions_per_site_and_s_at_10_Pa": [14000.0, 13000.0, 12000.0], "log10_chance_per_collision_if_the_way_in_is_free": {"rev-vdW-DF2": [-2.1, -2.4, -2.6], "r²SCAN+rVV10": [-1.3, -1.7, -2.0], "optB88-vdW": [-2.6, -2.8, -2.9], "RPBE": [-12.7, -11.2, -10.0], "range": [11.4, 9.5, 8.0], "range_without_RPBE": [1.3, 1.1, 0.9]}}}, "in_rev-vdW-DF2": {"apart": {"CH3OH*": "O to 1 Mo", "CH2OH*": "C to 2 Mo; O to 1 Mo", "H*": "H to 3 Mo"}, "along_the_path": {"before": {"eV_against_the_top_on_the_structures_mesh": -0.66, "parting_C1–H2_Å": 1.1, "bonded": "O to 1 Mo"}, "top": {"eV_against_the_top_on_the_structures_mesh": 0.0, "parting_C1–H2_Å": 1.45, "bonded": "C to 1 Mo; H to 1 Mo; O to 1 Mo"}, "after": {"eV_against_the_top_on_the_structures_mesh": -1.25, "parting_C1–H2_Å": 2.77, "bonded": "C to 2 Mo; H to 3 Mo; H to 1 Mo; O to 1 Mo"}}, "at_the_top": {"bonds_to_the_slab_Å": {"C1–Mo(s)": [2.42], "H2–Mo(s)": [1.85], "O5–Mo(s)": [2.31]}, "own_bonds_Å": {"C1–H3": 1.1, "C1–H4": 1.1, "C1–O5": 1.45, "O5–H6": 0.99}, "bader_charge_e": -0.41, "bader_charges_e": {"C1": 0.21, "H2": -0.13, "H3": 0.03, "H4": 0.04, "O5": -1.09, "H6": 0.54}, "work_function_eV": {"the_layer_alone": 3.73, "with_it": 3.63}, "wavenumbers_cm-1": "1090i 134 147 195 263 349 472 637 741 897 1028 1132 1269 1375 1617 2923 2979 3331", "to_the_nearest_spectators_Å": ["O5–H(l) 2.56", "H2–H(l) 2.58", "H4–H(l) 3.65"], "structure_Å": "C1 0.00 0.00 2.22; H2 1.13 -0.09 1.31; H3 0.65 -0.16 3.09; H4 -0.92 -0.59 2.34; O5 -0.41 1.39 2.15; H6 0.39 1.97 2.23; Mo(s) 0.11 -0.70 -0.10; Mo(s) -0.84 1.85 -0.08; H(l) -2.92 1.37 2.66; H(l) 2.55 -1.89 2.51; H(l) -2.59 -3.83 2.41"}}, "notes": ["Some of the clean face's values are from a cell of another width."], "doubts": ["The barrier to getting through the layer from the gas has no estimate here, and may be what limits this step."], "run_times": ["a search for a fragment's layers with the learned potential PET-MAD (172 atoms): 2,164 s on 16 vCPUs (Intel Xeon).", "anneals by molecular dynamics, and relaxations with a learned potential, and not DFT (136 atoms): 90 s on one shared H100.", "relaxations with a learned potential, and not DFT (136 atoms): 2 s on one shared H100.", "rev-vdW-DF2 relaxation of a slab in our DFT code, 4 runs (136 atoms): 226 to 452 s each on 16 vCPUs (AMD EPYC).", "rev-vdW-DF2 single point on a slab in our DFT code, with a search for lower electronic states, 3 runs (136 to 142 atoms): 68 to 1,111 s each on 16 vCPUs (AMD EPYC, Intel Xeon).", "a search for a fragment's poses with the learned potential PET-MAD (106 atoms): 229 s on 16 vCPUs (AMD EPYC).", "a search for a step's saddles with the learned potential PET-MAD, 2 runs (106 to 142 atoms): 1,383 to 2,226 s each on 16 vCPUs (AMD EPYC, Intel Xeon).", "a search for a fragment's poses among spectators with the learned potential PET-MAD (142 atoms): 539 s on 16 vCPUs (AMD EPYC).", "rev-vdW-DF2 search for a saddle and its ends in our DFT code, with the learned potential PET-MAD choosing the steps (142 atoms): 1,921 s on 16 vCPUs (AMD EPYC).", "r²SCAN+rVV10 single point on a slab in our DFT code, with a search for lower electronic states, 2 runs (136 to 142 atoms): 278 to 378 s each on 16 vCPUs (AMD EPYC).", "optB88-vdW single point on a slab in our DFT code, with a search for lower electronic states, 2 runs (136 to 142 atoms): 112 to 171 s each on 16 vCPUs (AMD EPYC, Intel Xeon).", "RPBE single point on a slab in our DFT code, with a search for lower electronic states, 2 runs (136 to 142 atoms): 104 to 224 s each on 16 vCPUs (AMD EPYC, Intel Xeon).", "rev-vdW-DF2 force constants of an adsorbate by finite differences in our DFT code (142 atoms): 1,173 s on 16 vCPUs (AMD EPYC)."]}